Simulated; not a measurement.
{"formula": "MgH2", "space_group": "P4_2/mnm", "property": "an insulator's quasiparticle gap, as photoemission measures it", "method": {"name": "G₀W₀, starting from the crystal as relaxed in r²SCAN", "program": "dft", "settings": {"start": "r²SCAN"}, "as_run": ["G₀W₀ from r²SCAN, by the DFT code, on the structure that r²SCAN relaxed in the DFT code, with the screening's full dependence on frequency and without spin–orbit coupling or phonons."], "by_quantity": ["band gap, least direct gap: G₀W₀ from r²SCAN"], "in_general": "One step of many-body perturbation theory corrects a starting functional's band edges for screened exchange and correlation. Excitons, phonons and spin–orbit coupling, which usually lower absorption edges, are left out. Started from r²SCAN it averaged 0.1 eV above 24 simple solids' measured gaps, and started from HSE06 0.3, scattering by 0.2. From r²SCAN, shallow filled d levels left gaps too narrow, by 1.4 eV in CuCl and 0.5 in ZnO, probably partly because our basis is incomplete. The DFT code calculates the quasiparticle levels. Our own scripts extrapolate them in plane waves and k-points, interpolate the corrections onto the crystal's denser bands, and for heavy atoms may estimate spin–orbit coupling from its effect in r²SCAN."}, "notes": ["G₀W₀ from r²SCAN, by the DFT code, on the structure that r²SCAN relaxed in the DFT code, with the screening's full dependence on frequency and without spin–orbit coupling or phonons."], "caution": "Some of these results are doubtful; see the notes after them.", "structure": {"cell": {"a": 4.484, "c": 2.997}, "sites": [["Mg", "2a", 0, 0, 0], ["H", "4f", 0.3047, 0.3047, 0]], "relaxed_in": "r²SCAN", "starting_structure": "a measured one from the Crystallography Open Database"}, "values": {"band_gap_by_G₀W₀_from_r²SCAN_in_eV": 6.36, "least_direct_gap_by_G₀W₀_from_r²SCAN_in_eV": 7.26, "excess_of_the_least_direct_gap_over_the_band_gap_by_G₀W₀_from_r²SCAN_in_eV": 0.9}, "notes_on_the_results": {"notes": ["Band gap by G₀W₀: 6.36 eV, indirect, from a point near k = (0.14, 0.14, 0) to a point near k = (0.39, 0.39, 0.5). The least direct gap is 7.26 eV, at a point near k = (0.36, 0.36, 0.5). Here k is in the reciprocal axes of the conventional cell.", "In r²SCAN, G₀W₀'s two edge states lie 4.38 eV apart. With bare exact exchange in place of r²SCAN's exchange and correlation they would lie 11.6 eV apart, so screening takes back 5.3 eV. The quasiparticles' weights Z are 0.79 at the top and 0.83 at the bottom.", "Convergence: 128 k-points, with the screening and the empty bands cut off at 100 eV, give an unconverged 6.11 eV. Extrapolating the mesh, from 64 and 128 points, changes that by +0.01 eV. Extrapolating the basis, by runs with harder PAW files and cutoffs of up to 400 eV on a coarser mesh, and by a remainder that is fitted to higher cutoffs in small cells, changes it by +0.24 eV. An edge lies between the mesh's points, where the correction is interpolated. The numerical error is about ±0.06 eV, mostly from the basis."], "on_the_method": {"caveats": ["An edge lies between the mesh's points, where the correction is interpolated. The numerical error is about ±0.06 eV, mostly from the basis."], "uncertainty_of_the_calculation": {"band gap": "0.06 eV"}}}, "run_times": {"this_calculation": ["G₀W₀@r²SCAN quasiparticle energies with their ground state, 6 runs (6 atoms): from 9 s (8 k-points, 149 bands, 100 eV screening cutoff) to 5.9 min (8 k-points, 1,107 bands, 400 eV screening cutoff) on 4 vCPUs, summing to 9.3 min.", "r²SCAN single point with band energies (6 atoms, 144 k-points, bands at 22 k-points): 1 s on 4 vCPUs (AMD EPYC).", "Together these used 37 vCPU-minutes."]}}